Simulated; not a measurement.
{"film": "amorphous In–Ga oxide (In:Ga = 1:5)", "defect": "an oxygen vacancy", "method": "Plane-wave PAW DFT in VASP 6.6.1, with the potentials In_d, Ga_d_GW, Zn, O and H, at 450 eV, in a periodic amorphous cell of about 72 metal atoms, made self-consistent at the one k-point (¼, ¼, ¼). Each run begins with a rough one in PBEsol, which in a charged cell gives a BRMIX warning, as it starts from neutral atoms. Every run is a single point at a structure that r²SCAN relaxed in our DFT code, in a cell that a learned potential had quenched. A defect's structure is a minimum from a search about one site. It needn't be the lowest there, nor its charge the stable one. The cell has one defect for about 100 O, and a uniform background cancels any charge. Its O are matched to the perfect film's by the least movement, which also names any vacant site, and a distance from the defect is from the nearest of that site and its H. r²SCAN and LAK are meta-GGAs, and HSE06 is a screened hybrid. A shift is a core electron's binding energy, as XPS sees it, less its element's mean in the perfect cell. An initial-state shift has no hole, and is that of the depth of r²SCAN's 1s level, for the metals too. A shift with the hole comes from the cost in total energy of taking an electron from one atom's O 1s, In 3d, Ga 2p or Zn 2p shell and out of the cell, while the valence electrons relax, without spin, and the atoms and the other core electrons are held. That cost less the 1s level's depth is set against its mean over eight O, or two atoms of that metal, drawn at random from the perfect cell, and the difference is added to the initial-state shift. A defect's cell is aligned with the perfect one on the levels of the half of the atoms that lie furthest from the defect. The atoms described are any hydroxyl's O, the nearest metal to any H on metal and, where electrons are trapped, the nearby metal or pair of metals whose spheres gain most s electrons in r²SCAN. Beside an H, those must also match the metals that hold the electrons in our DFT code. If that leaves no O or no metal, the most changed one is added, which is that within 4 Å whose 1s level the defect moves most, up or down. In, Ga and Zn count as bonded to O within 2.65, 2.35 and 2.5 Å, and to H within 2.45, 2.2 and 2.25, and H to O within 1.3.", "film's_making": "The film is modelled by 8 cubic, periodic and stoichiometric cells of 180 atoms, with no surface and no hydrogen of their own. A learned potential cooled each from a melt, at 10 K/ps from 1,900 to 700 K, at no pressure. r²SCAN relaxed the cells to zero pressure, though a cube keeps a shear stress of about 1 GPa, and aged them: it put a vacancy (neutral, and +2) or a proton at each O, or a hydride beside each metal atom, relaxed, undid that and relaxed again, and kept any form that was over 0.04 eV lower with no O–O or metal–metal bond. A wider search can still find lower ones. A sputtered or ALD film isn't made so, and its structure may differ.", "known_errors": "An initial-state shift can have the wrong sign beside a defect: in our first 450 or so defects, r²SCAN's hole added 0.4 to 1.0 eV at a hydroxyl, and took 0.3 to 1.0 eV from a metal with trapped electrons, 0.2 ± 0.1 from a hydride's metal and 0.1 ± 0.2 from an O beside a vacancy. Beside a charged defect that was alone, with no free carriers, the shifts would be roughly 0.2 eV higher for each positive charge and lower for each negative one, which can be 100% of them, and that isn't added. The few drawn atoms leave the zero of the shifts with a hole unsure by about 0.04 eV, or 8% of a shift of 0.5 eV. In five defects' cells, a cutoff of 600 eV or four k-points moved r²SCAN's shifts by at most 0.01 eV, or 2% of their mean size. Between gases, such shifts were within about 5% of those of PySCF with all electrons, though each metal had only two or three gases. No larger cell was tried, and no second code has repeated a film.", "lab_check": "Against hydroxyls' measured O 1s shifts in eight crystalline hydroxides and oxyhydroxides, r²SCAN's were 14% (0.16 eV) off on average, mostly too small, which passes our bar of 25%. LAK's and HSE06's were 12% off. In amorphous InGaZnO₄, ZnGa₂O₄ and ZnAl₂O₄, seven separations of O 1s from a metal's line, less the same in that metal's own oxide, were 92% (0.23 eV) off in r²SCAN, which misses that bar, though the sources themselves scatter by 0.1 to 0.3 eV. The shifts of metal–metal bonds in GaSe and InSe had the right sign and were 33% too small, but are too few for a test. No shift at a vacancy or a hydride was checked.", "series": "XPS shifts: oxygen vacancies in amorphous In–Ga oxide (In:Ga = 1:5)", "cell": {"name": "cell 6, site 127", "atoms_with_no_defect": "In12 Ga60 O108", "side_Å": 13.13, "film's_density_g/cm³": 5.5}, "charge": "+2", "metals_about_the_vacant_site_in_the_perfect_film": "InGa2", "atoms_within_4_Å_of_the_defect_or_described_below,_by_their_numbers_in_this_cell,_xyz_in_Å": "the vacant site: 0.00 0.00 0.00; Ga 63: 0.33 0.94 -1.93; O 143: -0.02 2.19 -0.65; In 7: -1.17 1.69 1.04; Ga 13: 0.66 -2.62 0.21; O 104: 1.75 -0.17 -2.11; O 100: -0.95 -2.39 1.09; O 176: 2.11 -1.72 0.74; Ga 41: 2.69 0.06 1.08; O 73: 1.64 0.70 2.38; O 135: -1.30 0.42 -2.67; O 158: -1.49 0.31 2.66; O 165: -2.94 0.88 0.18; O 144: 2.89 1.35 -0.22; O 114: 0.68 -2.72 -1.60; Ga 42: -1.27 -1.51 2.70; O 103: -0.20 2.86 2.50; Ga 68: 2.24 -2.08 -2.53", "atoms": [{"line": "O 1s of atom 143", "is": "the most changed O within 4 Å", "neighbours_(and_how_many_O_each_metal_has)": "Ga at 1.82 Å (4 O), Ga at 1.97 Å (4 O), In at 2.10 Å (5 O)", "from_the_defect_Å": 2.28, "in_the_perfect_film": "Ga at 1.86 Å (5 O), Ga at 1.87 Å (4 O), In at 2.22 Å (6 O)", "moved_from_there_Å": 0.4, "initial-state_shift_in_r²SCAN_eV": 0.83, "of_which_the_change_from_the_perfect_film_eV": 1.11, "shift_with_the_hole_eV": {"r²SCAN": 0.71, "LAK": 0.73, "HSE06": 0.74}}, {"line": "Ga 2p of atom 63", "is": "the most changed metal within 4 Å", "neighbours": "O at 1.81, 1.82, 1.86 and 1.92 Å; nearest metal Ga at 2.76 Å", "from_the_defect_Å": 2.17, "in_the_perfect_film": "O at 1.86, 1.86, 1.90, 1.91 and 2.14 Å; nearest metal Ga at 2.92 Å", "moved_from_there_Å": 0.26, "initial-state_shift_in_r²SCAN_eV": 0.63, "of_which_the_change_from_the_perfect_film_eV": 0.69, "shift_with_the_hole_eV": {"r²SCAN": 0.55, "LAK": 0.55, "HSE06": 0.57}}], "other_atoms_within_4_Å": {"columns": "the atom (and its neighbours), its distance from the defect in Å, its initial-state shift in r²SCAN, and the change in that from the perfect film, in eV", "rows": ["In 7 (5 O, was 6 O) 2.30 0.46 0.64", "Ga 13 (4 O) 2.71 0.30 0.41", "O 104 (Ga4) 2.75 0.35 0.33", "O 100 (Ga3) 2.80 0.85 0.18", "O 176 (Ga3) 2.82 0.52 0.48", "Ga 41 (4 O) 2.90 0.05 0.27", "O 73 (InGa2) 2.97 -0.09 0.37", "O 135 (InGa2) 3.00 0.38 0.40", "O 158 (InGa2) 3.06 0.79 0.43", "O 165 (InGa2) 3.07 0.32 0.35", "O 144 (Ga3) 3.20 0.42 0.15", "O 114 (Ga3) 3.23 0.44 0.47", "Ga 42 (4 O) 3.34 0.30 0.16", "O 103 (InGa2) 3.80 -0.26 0.19", "Ga 68 (5 O) 3.97 0.11 0.14"]}, "initial-state_shifts_in_r²SCAN_of_the_cell's_107_O": {"mean_change_from_the_perfect_film_of_the_11_within_4_Å_eV": 0.4, "greatest_eV": {"here": 0.92, "at_the_same_sites_in_the_perfect_film": 0.89}, "number_over_+0.8_eV": {"here": 6, "at_the_same_sites_in_the_perfect_film": 1}}, "rough_addition_to_the_shifts_beside_the_defect_if_it_were_alone,_with_no_background_or_free_carriers,_as_a_point_charge_in_the_film's_calculated_static_permittivity_eV": 0.43, "mean_seconds_for_one_hole_on_16_vCPUs,_with_the_last_two_starting_from_r²SCAN's_orbitals": {"the start in PBEsol": 246, "r²SCAN": 406, "LAK": 478, "HSE06": 2556}, "run_times": ["r²SCAN ground state, with core levels and field gradients, in VASP, 2 runs (179 to 180 atoms): 633 to 748 s each on 16 vCPUs (Intel Xeon).", "single points with a core hole in r²SCAN, then LAK, then HSE06, in VASP, 2 runs (179 atoms): 3,322 to 4,055 s each on 16 vCPUs (AMD EPYC, Intel Xeon).", "LAK ground state, with core levels and field gradients, in VASP (179 atoms): 1,051 s on 16 vCPUs (AMD EPYC).", "HSE06 ground state, with core levels and field gradients, in VASP (179 atoms): 3,137 s on 16 vCPUs (Intel Xeon)."]}